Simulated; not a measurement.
{"formula": "C8H12N2NiO4S", "space_group": "Pmc2_1", "property": "orbital make-up of the electronic states", "method": {"name": "r²SCAN+rVV10, with Löwdin's projections of the states", "program": "our DFT code", "known_error": "In our tests on 61 crystals, our DFT code and VASP agreed within 0.05 eV on a centre and 1 point on a share nine times in ten, but another choice of orbitals often changes a share by 10 to 60% of itself, and typically moves a centre by 0.1 eV, or by 0.3 for an early metal's d and 0.7 for a metal's p."}, "notes": ["Our DFT code projects the states on free atoms' orbitals, made orthogonal by Löwdin's method, and our own script averages over energy, so counts and shares are approximate.", "A shell's centre is the mean energy of the middle 80% of its filled states, over all its element's atoms, and its marks are the means around their 10% and 90% points. Its count includes its share of the bonds, so a formally empty shell has one too.", "What a shell has below the lowest energy that is counted, as in the 2s bands of N, O and F, is left out, so its count can be short.", "Energies are from the valence-band top, and states are counted down to −12 eV. A shell may have gaps between its marks, so its centre is a mean and needn't be a level. Weight in a distant band can pull a mark far out, and the centre too.", "The shares of the highest filled and the lowest empty state are means over any states that are degenerate with them. Those within 0.3 eV can differ, since a flatter band nearby can outweigh that state.", "The rest of the states lies in shells that aren't named, such as most elements' outer s, or in no orbital, as between the atoms. Most metals' empty p shells aren't projected on, so their neighbours' counts and shares take in part of that weight.", "The remaining notes are on the crystal's structure and ground state.", "Without a U, the gap in r²SCAN+rVV10 of a compound with moments on an open d shell can be several times too narrow.", "r²SCAN+rVV10 can choose the wrong magnetic order, or give one to a crystal that really has none."], "caution": "The crystal's structure or ground state is in some doubt; see the notes after the results.", "values": {"filled_shells": {"N 2p": {"electrons_per_atom": 4.1, "centre_eV": -5.49, "lower_mark_eV": -8.6, "upper_mark_eV": -1.7}, "H 1s": {"electrons_per_atom": 0.6, "centre_eV": -5.77, "lower_mark_eV": -9.8, "upper_mark_eV": -2.8}, "Ni 3d": {"electrons_per_atom": 8.3, "centre_eV": -1.33, "lower_mark_eV": -4.1, "upper_mark_eV": -0.3}, "C 2p": {"electrons_per_atom": 2.9, "centre_eV": -4.67, "lower_mark_eV": -8.9, "upper_mark_eV": -0.9}, "O 2p": {"electrons_per_atom": 4.9, "centre_eV": -4.04, "lower_mark_eV": -7.9, "upper_mark_eV": -1.4}, "S 3p": {"electrons_per_atom": 1.2, "centre_eV": -7.22, "lower_mark_eV": -8.0, "upper_mark_eV": -4.6}}, "shares_within_0.3_eV_of_the_valence_band_top_percent": {"Ni 3d": 44, "O 2p": 24, "N 2p": 22, "C 2p": 5, "H 1s": 1, "the rest": 4}, "shares_within_0.3_eV_of_the_conduction_band_bottom_percent": {"Ni 3d": 80, "O 2p": 7, "N 2p": 6, "S 3p": 1, "C 2p": 1, "the rest": 5}, "shares_of_the_highest_filled_state_percent": {"Ni 3d": 34, "N 2p": 31, "O 2p": 21, "C 2p": 7, "H 1s": 1, "the rest": 6}, "shares_of_the_lowest_empty_state_percent": {"Ni 3d": 83, "O 2p": 6, "N 2p": 3, "S 3p": 2, "the rest": 5}, "other_spins_edge_below_the_valence_band_top_eV": 0.16, "other_spins_edge_above_the_conduction_band_bottom_eV": 0.83, "top_and_bottom_have_opposite_spins": true}, "structure": {"cell": {"a": 10.636, "b": 4.755, "c": 9.602}, "sites": [["N", "4c", 0.3501, 0.0531, 0], ["H", "2a", 0, 0.1456, 0.3644], ["H", "2a", 0, 0.3924, 0.7167], ["H", "4c", 0.2017, 0.4182, 0.1319], ["H", "4c", 0.2184, 0.2311, 0.4214], ["H", "4c", 0.2427, 0.0695, 0.8204], ["H", "4c", 0.3439, 0.008, 0.1034], ["H", "4c", 0.3712, 0.2619, 0.9954], ["Ni", "2b", 0.5, 0.1594, 0.4176], ["C", "2a", 0, -0.023, 0.4408], ["C", "2a", 0, 0.443, 0.1383], ["C", "4c", 0.1144, 0.1257, 0.9891], ["C", "4c", 0.1141, 0.3379, 0.0894], ["C", "4c", 0.2314, 0.0037, 0.4277], ["O", "2b", 0.5, 0.1004, 0.7483], ["O", "2b", 0.5, 0.4582, 0.5753], ["O", "4c", 0.3884, 0.4573, 0.2938], ["S", "2b", 0.5, 0.4096, 0.7284]], "relaxed_in": "r²SCAN+rVV10", "starting_structure": "a measured one from the Crystallography Open Database"}, "ground_state": {"method": "r²SCAN+rVV10", "program": "our DFT code", "energy_above_hull_meV_per_atom": 154, "magnetic_order": "ferromagnetic", "kind_of_order_is_decided_in_this_method": false}, "notes_on_the_results": {"notes": ["The remaining notes are on the crystal's structure and ground state.", "The magnetic order is undecided, since the lowest states are too close to rank with confidence.", "The gap depends on the order: in r²SCAN+rVV10 and on the same k-points, another state, with opposed spins and no net moment, has a gap that is 0.06 eV wider."]}, "run_times": {"this_property": ["Our DFT code, r²SCAN+rVV10 single point with density of states (56 atoms, 54 k-points, 432-point k-mesh for the density of states, spin-polarised): 4.6 min on 16 vCPUs (AMD EPYC)."]}}